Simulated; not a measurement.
{"formula": "Sc4Au5In", "space_group": "P4/mmm", "property": "orbital make-up of the electronic states", "method": {"name": "r²SCAN, with Löwdin's projections of the states", "program": "our DFT code", "known_error": "In our tests on 61 crystals, our DFT code and VASP agreed within 0.05 eV on a centre and 1 point on a share nine times in ten, but another choice of orbitals often changes a share by 10 to 60% of itself, and typically moves a centre by 0.1 eV, or by 0.3 for an early metal's d and 0.7 for a metal's p."}, "notes": ["Our DFT code projects the states on free atoms' orbitals, made orthogonal by Löwdin's method, and our own script averages over energy, so counts and shares are approximate.", "A shell's centre is the mean energy of the middle 80% of its filled states, over all its element's atoms, and its marks are the means around their 10% and 90% points. Its count includes its share of the bonds, so a formally empty shell has one too.", "Energies are from the Fermi level, and states are counted down to −12 eV, or −17 for Sc 3d, In 5s and In 5p. A shell may have gaps between its marks, so its centre is a mean and needn't be a level. Weight in a distant band can pull a mark far out, and the centre too.", "Densities of states are of both spins, and are converged to about 5%, except beside narrow peaks and in dips. Those at the Fermi level are averaged over about 0.1 eV, so beside a steep edge they take in its tail.", "The rest of the states lies in shells that aren't named, such as most elements' outer s, or in no orbital, as between the atoms. Most metals' empty p shells aren't projected on, so their neighbours' counts and shares take in part of that weight.", "The d shell of Sc is wide enough to take in part of the neighbours' states, so its weight in the filled states and at the Fermi level can be too high.", "These states are calculated without spin–orbit coupling, which would split Au 5d and In 5p."], "values": {"filled_shells": {"Sc 3d": {"electrons_per_atom": 1.9, "centre_eV": -2.57, "lower_mark_eV": -5.9, "upper_mark_eV": -0.3}, "Au 5d": {"electrons_per_atom": 9.6, "centre_eV": -5.18, "lower_mark_eV": -6.0, "upper_mark_eV": -4.0}, "In 5s": {"electrons_per_atom": 1.4, "centre_eV": -5.41, "lower_mark_eV": -8.9, "upper_mark_eV": -1.2}, "In 5p": {"electrons_per_atom": 2.4, "centre_eV": -3.57, "lower_mark_eV": -7.5, "upper_mark_eV": -0.5}}, "states_at_the_fermi_level_per_eV_per_atom": 0.54, "mean_states_per_eV_per_atom_in_ranges_from_the_fermi_level": {"−1.5 to 0 eV": 0.48, "−0.3 to 0 eV": 0.5, "0 to 0.3 eV": 0.59, "0 to 1.5 eV": 0.94}, "shares_at_the_fermi_level_percent": {"Sc 3d": 58, "Au 5d": 8, "In 5p": 7, "In 5s": 2, "the rest": 25}, "states_at_the_fermi_level_per_eV_per_atom_of_its_element": {"Sc 3d": 0.79, "Au 5d": 0.088, "In 5s": 0.1, "In 5p": 0.39}}, "structure": {"cell": {"a": 3.416, "c": 16.746}, "sites": [["Sc", "2g", 0, 0, 0.0999], ["Sc", "2g", 0, 0, 0.3008], ["Au", "1c", 0.5, 0.5, 0], ["Au", "2h", 0.5, 0.5, 0.199], ["Au", "2h", 0.5, 0.5, 0.3895], ["In", "1b", 0, 0, 0.5]], "relaxed_in": "r²SCAN", "starting_structure": "a calculated one from the Alexandria database"}, "ground_state": {"method": "r²SCAN", "program": "our DFT code", "energy_above_hull_meV_per_atom": 81, "magnetic_order": "none"}, "notes_on_the_results": {"notes": ["Within 1.5 eV of the Fermi level the density of states, per eV and atom and averaged over about 0.1 eV, is highest (1.35) at +1.25 eV. Within 1.5 eV of the Fermi level it is lowest (0.25) at the lower end of that range."]}, "run_times": {"this_property": ["Our DFT code, r²SCAN single point with density of states (10 atoms, 300 k-points, 1,444-point k-mesh for the density of states): 15 s on 16 vCPUs (AMD EPYC)."]}}